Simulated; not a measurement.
{"formula": "NaLaOsH6", "space_group": "F-43m", "property": "refractive index and optical absorption", "method": {"name": "r²SCAN by independent particles, moved to HSE06's gap, without excitons, local fields, phonons or spin–orbit coupling", "program": "dft", "known_error": "In our tests on 54 crystals with direct gaps over 1.2 eV, it missed the refractive index measured below the gap by 3% on average, while Abbe numbers were about a quarter too high, and absorption near the edge was often only half the measured."}, "notes": ["If p, d or f levels of Os form a band edge, spin–orbit coupling mixes them, which can brighten a weak or forbidden transition, though not one that parity forbids. r²SCAN misplaces the f levels of La, so the transitions from or to them are unreliable.", "If this gap lies between the filled and the empty d levels of Os, excitations within that shell can absorb light far below it.", "The onsets share the error of HSE06's gap. In our tests on 13 compounds of Ru, Rh or Os without moments, to which it gave under 2.3 eV, HSE06's gap was always wider than the measured one, by 0.35 eV on average.", "The remaining notes are on the crystal's structure and ground state.", "The gap in r²SCAN is typically 20 to 30% too narrow, by our tests.", "With spin–orbit coupling a gap in r²SCAN is usually too narrow, so it needn't be nearer the real one than the gap without."], "caution": "Some of these results are doubtful; see the notes after them.", "values": {"refractive_index_at_long_wavelengths": 2.2, "electronic_permittivity": 4.86, "refractive_index_at_589_nm": 2.28, "abbe_number": 21, "onset_of_direct_absorption_at_1_per_μm_eV": 4.0, "onset_above_band_gap_eV": 0.27, "onset_of_direct_absorption_at_10_per_μm_eV": 4.36, "direct_absorption_at_589_nm_per_μm": 0, "efficiency_of_an_ideal_solar_cell_0.5_μm_thick_by_direct_absorption_percent": 0.0}, "structure": {"cell": {"a": 7.326}, "sites": [["Na", "4a", 0, 0, 0], ["La", "4b", 0.5, 0.5, 0.5], ["Os", "4c", 0.25, 0.25, 0.25], ["H", "24g", 0.0159, 0.25, 0.25]], "relaxed_in": "r²SCAN", "starting_structure": "a calculated one, made by putting other elements into a structure from the Materials Project or the Crystallography Open Database and relaxing it with the learned potential PET-OMat"}, "ground_state": {"method": "r²SCAN", "program": "dft", "energy_above_hull_meV_per_atom": 0, "magnetic_order": "none"}, "notes_on_the_results": {"notes": ["Every transition is moved up by 0.87 eV, which makes the least direct gap 3.94 eV, as in HSE06. The band gap in HSE06 is 3.73 eV, and without phonons nothing is absorbed between the two.", "The transition across r²SCAN's least direct gap, at X, is weak: its Kane energy 2|p|²/m is 0.12 eV, as a mean over polarisations. That is summed over the 2 transitions within about 0.03 eV of the lowest. The first transition at that point whose mean Kane energy is 1 eV or more lies 1.54 eV higher.", "Up to 11 eV, the mean ε₂, smoothed by 0.1 eV, has peaks of 5.6 at 5.0 eV, 7.3 at 5.8 eV, 9.0 at 7.3 eV and 6.9 at 9.7 eV.", "Spin–orbit coupling, which is left out, narrows the least direct gap by 0.22 eV, and may move the onsets by as much."]}, "run_times": {"this_property": ["HSE06 single point with band energies (9 atoms, 5×5×5 k-mesh, bands at 3 k-points): 16 s on 16 vCPUs (Intel Xeon).", "r²SCAN single point with independent-particle optics (9 atoms, 6×6×6 k-mesh, 62 bands, k·p interpolation between the k-points): 26 s on 4 vCPUs (Intel Xeon).", "r²SCAN single point with independent-particle optics (9 atoms, 6×6×6 k-mesh, 1 k-point for the optics, 31 empty bands): 9 s on 4 vCPUs (Intel Xeon).", "Together these used 6.6 vCPU-minutes."]}}